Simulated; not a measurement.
{"formula": "Hf4CuP", "space_group": "P4/mcc", "property": "electric field gradients and quadrupole couplings", "method": {"name": "r²SCAN", "program": "dft", "known_error": "In our tests on 74 crystals, 83 quadrupole couplings of various elements lay typically 10% from the measured ones, and within 25% four times in five, though small ones can be far off."}, "notes": ["The gradients are for atoms at rest. Vzz is the tensor's principal value of largest size. A coupling is the size of eQVzz/h, for the isotope's tabulated quadrupole moment Q (Stone, IAEA, INDC(NDS)-0833, 2021).", "Spin–orbit coupling is left out, which can move the gradients at and beside Hf. In our tests it moved some heavy elements' by next to nothing, and Bi's in Bi₂Se₃ by over half."], "caution": "Some of these results are doubtful; see the notes after them.", "structure": {"cell": {"a": 6.44, "c": 5.225}, "sites": [["Hf", "8m", 0.159, 0.345, 0], ["Cu", "2a", 0, 0, 0.25], ["P", "2c", 0.5, 0.5, 0.25]], "relaxed_in": "r²SCAN", "starting_structure": "a calculated one from the Materials Project"}, "values": {"sites": {"Hf": {"Vzz_1e21_V_per_m2": 7.74, "asymmetry": 0.68, "isotope": "177Hf", "quadrupole_coupling_size_MHz": 631, "highest_NQR_line_MHz": 129}, "Cu": {"Vzz_1e21_V_per_m2": 3.92, "asymmetry": 0.0, "Vzz_axis": "along c (towards a neighbouring Cu)", "isotope": "63Cu", "quadrupole_coupling_size_MHz": 20.8, "highest_NQR_line_MHz": 10.4}, "P": {"Vzz_1e21_V_per_m2": 7.46, "asymmetry": 0.0}}}, "ground_state": {"method": "r²SCAN", "program": "dft", "energy_above_hull_meV_per_atom": 60, "magnetic_order": "none"}, "notes_on_the_results": {"notes": ["By Löwdin's projections, Cu's d orbitals hold 9.60 electrons, and dxy + dx²−y² − (dxz + dyz)/2 − dz² is −0.01, with z along the axis of Vzz. These counts move charge from anions to cations, so they compare only between sites with like neighbours, and to about 0.03 electron. A positive imbalance makes Vzz more positive, but uneven p orbitals, which aren't counted, often outweigh it.", "At Hf and P, a coarser mesh of k-points may change the gradient by up to a quarter, or by 0.04 × 10²¹ V/m² where it is small."]}, "run_times": {"this_property": ["r²SCAN single point with electric field gradients (12 atoms, 864 k-points): 16 s on 16 vCPUs (AMD EPYC).", "r²SCAN single point with electric field gradients (12 atoms, 384 k-points): 41 s on 4 vCPUs (Intel Xeon).", "r²SCAN single point (12 atoms, 384 k-points): 36 s on 4 vCPUs (AMD EPYC).", "Together these used 9.4 vCPU-minutes."]}}